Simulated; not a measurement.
{"formula": "FeGaCl5", "space_group": "C2/c", "property": "effective masses", "method": {"name": "r²SCAN+U+rVV10 without spin–orbit coupling or phonons, as the bare bands' conductivity masses, averaged over each edge's carriers at 300 K", "program": "The DFT code and BoltzTraP2 26.3.1"}, "notes": ["A carrier's mass is the harmonic mean over directions.", "The distance to the next band is the least at one k-point, among the states within 0.1 eV of the edge.", "The moments are held in their order, which a real crystal may have lost at 300 K. Another order, even of nearly the same energy, can halve or double a heavy mass.", "Values are capped at 50 mₑ. A heavier mass is only rough, and the interpolation's noise can make it far too light.", "These masses can depend strongly on the U, and with the same U two codes differed by a quarter in one of our tests. Real carriers in such a crystal may hop as small polarons, which are left out.", "Coordinates of k are in the reciprocal axes of the conventional cell.", "The remaining notes are on the crystal's structure and ground state.", "In our tests on five chlorides and bromides, the gap in r²SCAN with a U was up to 1.5 eV too narrow.", "r²SCAN+U+rVV10 can choose the wrong magnetic order, or give one to a crystal that really has none."], "caution": "Some of these results are doubtful; see the notes after them.", "structure": {"cell": {"a": 7.948, "b": 10.96, "c": 8.755, "beta": 112.19}, "sites": [["Fe", "4a", 0, 0, 0], ["Ga", "4e", 0, 0.304, 0.25], ["Cl", "4e", 0, 0.9144, 0.25], ["Cl", "8f", 0.1564, 0.1931, 0.1431], ["Cl", "8f", 0.1768, 0.421, 0.4496]], "relaxed_in": "r²SCAN+U+rVV10 (U = 2.5 eV on Fe)", "starting_structure": "a calculated one from the Alexandria database"}, "values": {"electron_mass_mₑ": 9.6, "electron_masses_by_direction_mₑ": {"along b": 8.0, "at 4° from the normal to the bc plane": 8.4, "at 4° from c": 14}, "electron_density_of_states_mass_mₑ": 6.6, "effective_density_of_conduction_states_at_300_K_per_cm3": 4.3e+20, "conduction_bottom_at": "zone-boundary point k = (0.5, 0.5, −0.5)", "distance_to_the_next_conduction_band_of_its_spin_eV": 0.08, "hole_mass_mₑ": 17, "hole_masses_by_direction_mₑ": {"along b": 8.9, "along a": 17, "normal to the ab plane": "over 50"}, "hole_density_of_states_mass_mₑ": 16, "effective_density_of_valence_states_at_300_K_per_cm3": 1.6e+21, "valence_top_at": "zone-boundary point k = (0, 1, 0)", "distance_to_the_next_valence_band_of_its_spin_eV": 0.38}, "ground_state": {"method": "r²SCAN+U+rVV10", "program": "dft", "energy_above_hull_meV_per_atom": 20, "magnetic_order": "antiferromagnetic"}, "notes_on_the_results": {"notes": ["Holes, whose edge lies at the zone-boundary point k = (0, 1, 0): 8.89 mₑ along b, 16.9 along a and 260 normal to the ab plane, with a harmonic mean of 17.1. Their density-of-states mass, with all bands and valleys, is 15.7 mₑ. At the edge's own wavevector, the next band of its spin lies 0.80 eV lower. Among the states within 0.1 eV of the edge, that vertical distance falls to about 0.38 eV.", "HSE06 puts the conduction bottom at Γ, so the electrons' masses may differ from these."], "on_the_method": {"known_error": "We have no test on magnets or on bands as narrow as its electrons' and holes', whose masses depend strongly on the functional and the U, and whose real carriers often hop as small polarons."}}, "run_times": {"this_property": ["r²SCAN+U+rVV10 single point with band energies, 5 runs (14 atoms, 120 k-points, spin-polarised): from 15 s (bands at 1 k-point) to 1.9 min (bands at 320 k-points) on 16 vCPUs (Intel Xeon), summing to 5.1 min.", "BoltzTraP2, band interpolation and Boltzmann transport (14 atoms, 10 bands, 349 irreducible k-points): 3 s on 4 vCPUs (AMD EPYC).", "Together these used 82 vCPU-minutes."]}}